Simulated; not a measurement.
{"formula": "C9H16CuN2O7", "space_group": "P-1", "property": "relaxed structure and formation energy", "method": {"name": "r²SCAN+rVV10", "program": "dft", "known_error": "On molecular and organic crystals with hydrogen in our tests, none with a Hubbard U, it put 14 formation energies 0.1 eV per atom below their measured enthalpies, and made volumes 5% too small, on average. Its competing phases and elements may have used any of our builds. Put on one zero, their energies agreed within 0.13 meV per atom in nine of ten, but about one magnetic run in fifty ended in another state."}, "notes": ["The hull is built from a list of measured and predicted phases of these elements, in the same method. Most of those were relaxed by a learned potential and then loosely by DFT, which in a few left the potential's cell as it was.", "In our tests the cohesive energies of 22 transition metals missed by 0.4 eV per atom on average, and a compound carries its elements' errors in proportion.", "The formation energy leaves out zero-point energy, which matters with so much hydrogen, and in our tests those of compounds rich in N–H bonds lay 0.06 to 0.19 eV per atom below their measured enthalpies.", "The cohesive energy is relative to free atoms, and not to free molecules.", "An organic compound can lie far above the hull and still keep, since its bonds change only over high barriers.", "The groups are judged by their atoms' distances, and leave out bonds to metals.", "A label such as N1 counts that element's sites, in the structure's order.", "The formation energy is relative to N₂ molecules, H₂ molecules, fcc Cu, graphite and O₂ molecules.", "Our list of phases has no other structure of this formula, so none was compared.", "r²SCAN binds monovalent Cu in oxides too weakly against divalent Cu and the metal, by about 0.1 eV for each Cu atom in our test against measurement. So it makes Cu₂O unstable against CuO and Cu, though the real one is stable.", "Without a U, the gap in r²SCAN+rVV10 of a compound with moments on an open d shell can be several times too narrow.", "r²SCAN+rVV10 can choose the wrong magnetic order, or give one to a crystal that really has none."], "caution": "Some of these results are doubtful; see the notes after them.", "values": {"formation_energy_eV_per_atom": -0.554, "energy_above_hull_meV_per_atom": 135, "cohesive_energy_eV_per_atom": 4.57, "band_gap_eV": 1.9, "gap_is_direct": false, "least_direct_gap_eV": 2.07, "density_g_per_cm3": 1.76, "volume_Å3_per_atom": 8.82, "magnetic_order": "ferromagnetic", "kind_of_order_is_decided_in_this_method": false, "net_moment_μB_per_formula_unit": 1.0, "covalent_groups_of_non_metals_per_formula_unit": {"C6H8N2": 1, "H2O": 3, "C3H2O4": 1}, "dimensions_of_bonding": 0, "is_polar": false, "nearest_neighbours_Å": {"H–O": 0.97, "N–H": 1.02, "H–C": 1.08, "C–O": 1.24, "N–C": 1.34, "Cu–O": 1.95}, "neighbours": {"N1": "2 C at 1.34 Å (120° apart) and 1 Cu at 1.98 Å", "N2": "2 H at 1.02 and 1.03 Å (107° apart), 1 C at 1.47 Å and 1 Cu at 2.00 Å (C–N–Cu 109°)", "H1, H9, H11 and H12": "1 O at 0.97 to 0.98 Å, facing 1 O at 1.75 to 1.83 Å (O–H···O 154 to 178°)", "H2, H3, H7, H10, H13, H14, H15 and H16": "1 C at 1.08 to 1.09 Å", "H4 and H6": "1 O at 0.99 to 1.00 Å, facing 1 O at 1.64 to 1.70 Å (O–H···O 171 to 173°)", "H5": "1 N at 1.02 Å, facing 1 O at 2.09 Å (N–H···O 161°)", "H8": "1 N at 1.03 Å, facing 1 O at 1.95 Å (N–H···O 145°)", "Cu": "3 O (1 at 1.95, 1 at 1.97 and 1 at 2.30 Å) and 2 N at 1.98 and 2.00 Å [CuO₃N₂ square pyramid]", "C1": "1 H at 1.08 Å, 1 N at 1.34 Å and 1 C at 1.38 Å (N–C–C 122°)", "C2, C4 and C7": "1 H at 1.08 to 1.09 Å and 2 C at 1.38 to 1.39 Å (C–C–C 118 to 119°)", "C3": "1 N at 1.34 Å and 2 C at 1.39 and 1.50 Å", "C5": "2 H at 1.09 Å (107° apart), 1 N at 1.47 Å and 1 C at 1.50 Å (N–C–C 110°)", "C6 and C8": "2 O at 1.24 to 1.28 Å (122 to 123° apart) and 1 C at 1.51 to 1.52 Å", "C9": "2 H at 1.09 Å (108° apart) and 2 C at 1.51 and 1.52 Å (C–C–C 113°)", "O1 and O5": "2 H at 0.97 to 0.99 Å (104 to 108° apart)", "O2 and O3": "1 C at 1.27 to 1.28 Å and 1 Cu at 1.95 to 1.97 Å (C–O–Cu 123 to 124°)", "O4": "2 H at 0.98 and 1.00 Å (105° apart) and 1 Cu at 2.30 Å", "O6 and O7": "1 C at 1.24 to 1.25 Å"}, "shortest_distances_of_other_pairs_Å": {"Cu–Cu": 3.7}, "lowest_mixture_of_other_formulas": [{"formula": "(NH4)2CO3·H2O", "space_group": "Pnma", "share_of_atoms": 0.486, "formation_energy_eV_per_atom": -0.855, "structure_is_from": "OQMD"}, {"formula": "H2O", "space_group": "R-3", "share_of_atoms": 0.257, "formation_energy_eV_per_atom": -1.067, "structure_is_from": "the Materials Project"}, {"formula": "C", "share_of_atoms": 0.229}, {"formula": "Cu", "share_of_atoms": 0.029}], "energy_above_that_mixture_meV_per_atom": 135}, "structure": {"cell": {"a": 7.668, "b": 8.63, "c": 10.33, "alpha": 74.62, "beta": 70.39, "gamma": 79.61}, "sites": [["N", "2i", 0.0623, 0.4355, 0.2521], ["N", "2i", 0.1832, 0.1701, 0.4092], ["H", "2i", 0.013, 0.086, 0.7535], ["H", "2i", 0.0357, 0.7693, 0.001], ["H", "2i", 0.1156, 0.3555, 0.7465], ["H", "2i", 0.1645, 0.032, 0.8348], ["H", "2i", 0.1759, 0.0521, 0.4617], ["H", "2i", 0.1766, 0.8856, 0.6746], ["H", "2i", 0.1892, 0.0991, 0.2285], ["H", "2i", 0.2765, 0.2151, 0.4378], ["H", "2i", 0.2678, 0.002, 1.0149], ["H", "2i", 0.3171, 0.6148, 0.8645], ["H", "2i", 0.3357, 0.7615, 0.609], ["H", "2i", 0.4122, 0.1067, 0.8999], ["H", "2i", 0.4061, 0.1484, 0.221], ["H", "2i", 0.4238, 0.3404, 0.9853], ["H", "2i", 0.4313, 0.3625, 0.7552], ["H", "2i", 0.4701, 0.709, 0.402], ["Cu", "2i", 0.0471, 0.6761, 0.5492], ["C", "2i", 0.0033, 0.5826, 0.1885], ["C", "2i", 0.0897, 0.6512, 0.0489], ["C", "2i", 0.2089, 0.3498, 0.1792], ["C", "2i", 0.244, 0.5647, 0.9738], ["C", "2i", 0.2558, 0.1823, 0.2559], ["C", "2i", 0.2982, 0.7693, 0.2696], ["C", "2i", 0.3043, 0.4121, 0.0398], ["C", "2i", 0.3716, 0.491, 0.4095], ["C", "2i", 0.4405, 0.6534, 0.3289], ["O", "2i", 0.0848, 0.9927, 0.7954], ["O", "2i", 0.1299, 0.7844, 0.3484], ["O", "2i", 0.2203, 0.4872, 0.511], ["O", "2i", 0.2257, 0.831, 0.594], ["O", "2i", 0.2829, 0.0838, 0.9274], ["O", "2i", 0.352, 0.8475, 0.1458], ["O", "2i", 0.4641, 0.366, 0.3745]], "relaxed_in": "r²SCAN+rVV10", "before_relaxation": {"source": "a measured one from the Crystallography Open Database", "space_group": "P-1", "cell": {"a": 7.784, "b": 8.834, "c": 10.581, "alpha": 73.48, "beta": 69.51, "gamma": 78.55}, "sites": [["N", "2i", 0.0677, 0.4332, 0.2553], ["N", "2i", 0.1855, 0.17, 0.4112], ["H", "2i", 0.026, 0.068, 0.758], ["H", "2i", 0.0492, 0.7446, 0.0094], ["H", "2i", 0.0909, 0.3621, 0.7589], ["H", "2i", 0.16, 0.02, 0.815], ["H", "2i", 0.176, 0.071, 0.455], ["H", "2i", 0.187, 0.862, 0.657], ["H", "2i", 0.21, 0.1062, 0.2359], ["H", "2i", 0.263, 0.202, 0.434], ["H", "2i", 0.274, 0.011, 0.99], ["H", "2i", 0.3035, 0.5992, 0.8848], ["H", "2i", 0.31, 0.762, 0.604], ["H", "2i", 0.387, 0.098, 0.899], ["H", "2i", 0.3936, 0.1576, 0.233], ["H", "2i", 0.4036, 0.3469, 0.9955], ["H", "2i", 0.4555, 0.3679, 0.7459], ["H", "2i", 0.4683, 0.693, 0.3909], ["Cu", "2i", 0.0419, 0.6758, 0.5459], ["C", "2i", 0.0091, 0.5793, 0.1906], ["C", "2i", 0.0928, 0.6443, 0.0522], ["C", "2i", 0.2116, 0.3477, 0.1824], ["C", "2i", 0.2433, 0.5572, 0.9779], ["C", "2i", 0.2605, 0.1823, 0.2597], ["C", "2i", 0.2957, 0.7692, 0.2716], ["C", "2i", 0.3031, 0.407, 0.0438], ["C", "2i", 0.3637, 0.4894, 0.4104], ["C", "2i", 0.4341, 0.6489, 0.3301], ["O", "2i", 0.0902, 0.9877, 0.7892], ["O", "2i", 0.1284, 0.7863, 0.3496], ["O", "2i", 0.2095, 0.4872, 0.5082], ["O", "2i", 0.2207, 0.8185, 0.5959], ["O", "2i", 0.2837, 0.0738, 0.9229], ["O", "2i", 0.3519, 0.848, 0.1508], ["O", "2i", 0.4585, 0.3667, 0.3797]]}}, "measured": ["Measured at 100 K: a = 7.784 Å, b = 8.834 Å, c = 10.581 Å, α = 73.48°, β = 69.51° and γ = 78.55° (Manna et al., Journal of Solid State Chemistry, 2014; COD 1562206). The relaxed volume is 4.9% smaller. In the measured cell, the relaxed fractional coordinates put every atom but H within 0.12 Å of its measured place, and every H within 0.30 Å. A measured place of H is often rough, above all where it was found with X-rays, which hardly see H and put it too near the atom that it is bonded to."], "notes_on_the_results": {"notes": ["DFT reaches this structure both by itself and after a learned potential has taken the relaxation's first steps. No distortion of lower symmetry was looked for, except any that an order of spins or orbitals brings, so the crystal may be unstable against one.", "The lowest orders that were compared lie within 1 meV per magnetic atom of each other, so in this method the crystal would order only below about 10 K, if at all, unless other pairs of spins couple more strongly.", "The strongest bonds, judged by their lengths, form separate CuC₉O₅N₂H₁₂ and H₂O groups, and the shortest contact between those is H–O at 1.64 Å. Between atoms other than H it is O–O at 2.63 Å.", "The magnetic order is undecided, since the lowest states are too close to rank with confidence.", "The band gap runs from the top of the valence bands at the zone-boundary point k = (0, 0.5, 0.5) in the majority spin to the bottom of the conduction bands at the zone-boundary point k = (0.5, 0.5, 0.5) in the other. The least direct gap within one spin lies at Γ. Here k is in the reciprocal axes of the conventional cell."]}, "run_times": {"relaxation_and_ground_state": ["The learned potential PET-MAD, first guess at the structure, which DFT may not use (70 atoms): 49 s on 4 vCPUs (AMD EPYC).", "r²SCAN+rVV10 single point, 24 runs: from 7 s (70 atoms, 12 k-points, light settings) to 22 s (70 atoms, 18 k-points, spin-polarised) on 16 vCPUs, summing to 5.9 min.", "r²SCAN+rVV10 relaxation, 4 runs (70 atoms, spin-polarised): from 46 s to 1.9 min (both of those: 75 k-points, 2 steps) on 16 vCPUs (AMD EPYC), summing to 4.5 min.", "r²SCAN+rVV10 single point with band energies, 2 runs (70 atoms, 75 k-points, spin-polarised): 66 s (bands at 58 k-points) and 88 s (bands at 79 k-points) on 16 vCPUs (AMD EPYC).", "Together these used 3.5 vCPU-hours."]}}